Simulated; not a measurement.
{"formula": "C2H4ONF", "space_group": "P-1", "property": "band gap", "method": {"name": "HSE06, without phonons or spin–orbit coupling, but for the values that name the coupling", "program": "dft", "known_error": "In our tests on crystals of molecules or rare-gas atoms, HSE06's gap was 2 to 4.6 eV narrower than our G₀W₀'s and 3.8 narrower than one measured band gap, though 0.3 above one edge of absorption."}, "notes": ["Coordinates of k are in the reciprocal axes of the conventional cell."], "values": {"band_gap_eV": 6.43, "gap_type": "indirect", "valence_top_at": "zone-boundary point k = (0.5, 0, 0)", "conduction_bottom_at": "zone-boundary point k = (0, 0.5, 0)", "least_direct_gap_eV": 6.52, "least_direct_gap_at": "zone-boundary point k = (0, 0.5, 0)", "band_gap_with_spin_orbit_eV": 6.43}, "structure": {"cell": {"a": 5.056, "b": 4.983, "c": 6.488, "alpha": 100.65, "beta": 102.59, "gamma": 98.35}, "sites": [["C", "2i", 0.1553, 0.3877, 0.1983], ["C", "2i", 0.2635, 0.6719, 0.3453], ["H", "2i", 0.1513, 0.8211, 0.279], ["H", "2i", 0.2324, 0.6685, 0.5063], ["H", "2i", 0.2568, 0.0701, 0.0077], ["H", "2i", 0.4665, 0.6518, 0.8556], ["O", "2i", 0.0941, 0.7148, 0.8345], ["N", "2i", 0.3302, 0.2613, 0.1109], ["F", "2i", 0.4556, 0.2419, 0.6363]], "relaxed_in": "r²SCAN+rVV10", "starting_structure": "a measured one from the Crystallography Open Database"}, "ground_state": {"method": "r²SCAN+rVV10", "program": "dft", "energy_above_hull_meV_per_atom": 204, "band_gap_eV": 5.13, "magnetic_order": "none"}, "notes_on_the_results": {"notes": ["Spin–orbit coupling doesn't change the gap in r²SCAN on this structure, and so is taken not to change HSE06's.", "The remaining notes are on the crystal's structure and ground state.", "Its volume ends 12% smaller and its cell's b ends 7% shorter than in the measured structure from which it began. The calculation leaves out thermal and zero-point expansion."]}, "run_times": {"this_property": ["HSE06 single point with band energies (18 atoms, 45 k-points, bands at 9 k-points): 14 s on 16 vCPUs (AMD EPYC).", "r²SCAN single point (18 atoms, 72 k-points): 10 s on 4 vCPUs (AMD EPYC).", "r²SCAN single point (18 atoms, 280 k-points): 9 s on 16 vCPUs (AMD EPYC).", "r²SCAN single point with band energies, 2 runs (18 atoms, 72 k-points): 6 s (bands at 45 k-points) and 10 s (bands at 260 k-points) on 16 vCPUs (AMD EPYC).", "r²SCAN single point with band energies (18 atoms, 72 k-points, bands at 30 k-points): 11 s on 4 vCPUs (AMD EPYC).", "r²SCAN+SOC single point with band energies (18 atoms, 72 k-points, with a search for the band edges over many further k-points): 9 s on 16 vCPUs (AMD EPYC).", "Together these used 14 vCPU-minutes.", "Of these, the runs added for a study of the band edges with spin–orbit coupling (methods run: r²SCAN, r²SCAN+SOC) used 10 vCPU-minutes.", "A calculation may also rest on runs that weren't added for it."]}}